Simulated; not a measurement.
{"formula": "Y2Pt9Zn", "space_group": "P4/mmm", "property": "plasma frequency and Fermi velocity", "method": {"name": "r²SCAN", "program": "The DFT code and BoltzTraP2 26.3.1", "known_error": "In our tests on 28 metals, its plasma frequencies missed the measured ones by 13% in the median and were mostly too high, most of all in the magnets Fe and FeSn, at 1.7 and 2.6 times the measured."}, "notes": ["BoltzTraP2 interpolated the bands from 676 irreducible k-points. The sums over the Fermi surface are at 300 K, without spin–orbit coupling. The plasma frequency is Drude's, unscreened. All electrons are taken to have one mean free path λ, which isn't calculated. Correlations that make electrons heavier are left out."], "values": {"plasma_frequency_eV": 4.01, "rms_fermi_velocity_1e5_m_per_s": 3.66, "resistivity_times_mean_free_path_1e-16_ohm_m2": 12.4, "lowest_plasma_frequency_eV": 2.84, "highest_plasma_frequency_eV": 4.49, "resistivity_times_mean_free_path_along_best_axis_1e-16_ohm_m2": 10.2, "resistivity_times_mean_free_path_along_worst_axis_1e-16_ohm_m2": 21.4}, "structure": {"cell": {"a": 4.054, "c": 11.972}, "sites": [["Y", "2g", 0, 0, 0.3268], ["Pt", "1c", 0.5, 0.5, 0], ["Pt", "2e", 0, 0.5, 0.5], ["Pt", "2h", 0.5, 0.5, 0.3268], ["Pt", "4i", 0, 0.5, 0.1527], ["Zn", "1a", 0, 0, 0]], "relaxed_in": "r²SCAN", "starting_structure": "a calculated one from the Alexandria database"}, "ground_state": {"method": "r²SCAN", "program": "dft", "energy_above_hull_meV_per_atom": 9, "magnetic_order": "none"}, "notes_on_the_results": {"notes": ["The plasma frequency is 4.49 eV in the ab plane and 2.84 along c, with a root mean square of 4.01. On their own k-mesh, these sums have 0.75 states per eV and atom at the Fermi level.", "The resistivity times λ is 10.2 × 10⁻¹⁶ Ω m² in the ab plane and 21.4 along c, with a harmonic mean of 12.4."]}, "run_times": {"this_property": ["r²SCAN single point with band energies (12 atoms, 256 k-points, bands at 50 k-points): 24 s on 4 vCPUs (AMD EPYC).", "r²SCAN single point with band energies, 6 runs (12 atoms, 256 k-points): from 11 s (bands at 115 k-points) to 26 s (bands at 320 k-points) on 16 vCPUs (AMD EPYC), summing to 1.9 min.", "BoltzTraP2, band interpolation and Boltzmann transport, 4 runs (12 atoms): from 4 s (8 bands, 50 irreducible k-points) to 10 s (9 bands, 676 irreducible k-points) on 4 vCPUs (AMD EPYC), summing to 25 s.", "Together these used 34 vCPU-minutes."]}}